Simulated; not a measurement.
{"formula": "Tl2Ti(IO3)6", "space_group": "R-3", "property": "infrared spectrum", "method": {"name": "r²SCAN, from the harmonic vibrations at Γ and the Born charges", "program": "dft", "known_error": "In our tests of r²SCAN on 200 measured infrared and Raman lines of 41 crystals, half of the frequencies were within 1.6% and nine in ten within 7%, soft ones worst, but no intensity was compared with a measurement."}, "notes": ["By symmetry, the optical modes are 13Ag + 13Eg, seen in Raman spectra alone; and 13Au + 13Eu, seen in infrared spectra alone.", "Only a few kinds of bond are examined in naming a mode's motion, so it may also stretch others.", "The lines are at their harmonic, transverse frequencies. Stability away from Γ wasn't calculated. Intensities are areas, averaged over directions and for a mole of the formula as it's written. A relative one has the largest as 100, and is null where symmetry forbids the line. Brackets give the direction of the field that is absorbed. Only the main shares of the kinetic energy are given.", "The values leave out spin–orbit coupling.", "The remaining notes are on the crystal's structure and ground state.", "The gap in r²SCAN is typically 20 to 30% too narrow, by our tests."], "values": {"infrared_active_lines": 26, "strongest_line_cm-1": 619, "its_intensity_km_per_mol": 10538, "total_intensity_km_per_mol": 27192, "highest_polar_longitudinal_frequency_cm-1": 822, "lines": [{"frequency_cm-1": 38, "symmetry": "Eg", "relative_intensity": null, "raman_active": true, "kinetic_energy": "Tl 94%"}, {"frequency_cm-1": 39, "symmetry": "Au (∥ c)", "relative_intensity": 1, "raman_active": false, "kinetic_energy": "Tl 70%, I 19%"}, {"frequency_cm-1": 47, "symmetry": "Ag", "relative_intensity": null, "raman_active": true, "kinetic_energy": "Tl 95%"}, {"frequency_cm-1": 48, "symmetry": "Eu (⊥ c)", "relative_intensity": 1, "raman_active": false, "kinetic_energy": "Tl 67%, I 22%"}, {"frequency_cm-1": 50, "symmetry": "Ag", "relative_intensity": null, "raman_active": true, "kinetic_energy": "I 64%, O 31%"}, {"frequency_cm-1": 74, "symmetry": "Eg", "relative_intensity": null, "raman_active": true, "kinetic_energy": "I 58%, O 38%"}, {"frequency_cm-1": 82, "symmetry": "Au (∥ c)", "relative_intensity": 3, "raman_active": false, "kinetic_energy": "I 56%, O 30%"}, {"frequency_cm-1": 85, "symmetry": "Eu (⊥ c)", "relative_intensity": 3, "raman_active": false, "kinetic_energy": "I 52%, O 39%"}, {"frequency_cm-1": 95, "symmetry": "Ag", "relative_intensity": null, "raman_active": true, "kinetic_energy": "I 85%"}, {"frequency_cm-1": 97, "symmetry": "Eg", "relative_intensity": null, "raman_active": true, "kinetic_energy": "I 62%, O 36%"}, {"frequency_cm-1": 104, "symmetry": "Au (∥ c)", "relative_intensity": 0, "raman_active": false, "kinetic_energy": "O 64%, I 36%"}, {"frequency_cm-1": 107, "symmetry": "Eu (⊥ c)", "relative_intensity": 0, "raman_active": false, "kinetic_energy": "I 67%, O 32%"}, {"frequency_cm-1": 117, "symmetry": "Au (∥ c)", "relative_intensity": 0, "raman_active": false, "kinetic_energy": "I 58%, O 42%"}, {"frequency_cm-1": 120, "symmetry": "Eg", "relative_intensity": null, "raman_active": true, "kinetic_energy": "I 68%, O 32%"}, {"frequency_cm-1": 133, "symmetry": "Ag", "relative_intensity": null, "raman_active": true, "kinetic_energy": "I 61%, O 38%"}, {"frequency_cm-1": 136, "symmetry": "Au (∥ c)", "relative_intensity": 0, "raman_active": false, "kinetic_energy": "O 66%, Ti 19%"}, {"frequency_cm-1": 148, "symmetry": "Ag", "relative_intensity": null, "raman_active": true, "kinetic_energy": "O 87%"}, {"frequency_cm-1": 154, "symmetry": "Eu (⊥ c)", "relative_intensity": 14, "raman_active": false, "kinetic_energy": "O 67%, I 28%"}, {"frequency_cm-1": 162, "symmetry": "Eg", "relative_intensity": null, "raman_active": true, "kinetic_energy": "O 77%, I 23%"}, {"frequency_cm-1": 179, "symmetry": "Ag", "relative_intensity": null, "raman_active": true, "kinetic_energy": "O 89%"}, {"frequency_cm-1": 185, "symmetry": "Eu (⊥ c)", "relative_intensity": 0, "raman_active": false, "kinetic_energy": "O 85%"}, {"frequency_cm-1": 202, "symmetry": "Au (∥ c)", "relative_intensity": 0, "raman_active": false, "kinetic_energy": "O 84%"}, {"frequency_cm-1": 215, "symmetry": "Eg", "relative_intensity": null, "raman_active": true, "kinetic_energy": "O 85%, I 15%"}, {"frequency_cm-1": 227, "symmetry": "Eu (⊥ c)", "relative_intensity": 5, "raman_active": false, "kinetic_energy": "O 89%"}, {"frequency_cm-1": 242, "symmetry": "Ag", "relative_intensity": null, "raman_active": true, "kinetic_energy": "O 95%"}, {"frequency_cm-1": 247, "symmetry": "Eg", "relative_intensity": null, "raman_active": true, "kinetic_energy": "O 88%"}, {"frequency_cm-1": 278, "symmetry": "Au (∥ c)", "relative_intensity": 1, "raman_active": false, "kinetic_energy": "O 76%, Ti 22%"}, {"frequency_cm-1": 290, "symmetry": "Eu (⊥ c)", "relative_intensity": 35, "raman_active": false, "kinetic_energy": "O 72%, Ti 18%"}, {"frequency_cm-1": 306, "symmetry": "Eg", "relative_intensity": null, "raman_active": true, "kinetic_energy": "O 90%"}, {"frequency_cm-1": 306, "symmetry": "Au (∥ c)", "relative_intensity": 4, "raman_active": false, "kinetic_energy": "O 89%"}, {"frequency_cm-1": 318, "symmetry": "Eu (⊥ c)", "relative_intensity": 3, "raman_active": false, "kinetic_energy": "O 83%"}, {"frequency_cm-1": 336, "symmetry": "Ag", "relative_intensity": null, "raman_active": true, "kinetic_energy": "O 93%"}, {"frequency_cm-1": 346, "symmetry": "Eg", "relative_intensity": null, "raman_active": true, "kinetic_energy": "O 91%"}, {"frequency_cm-1": 351, "symmetry": "Ag", "relative_intensity": null, "raman_active": true, "kinetic_energy": "O 81%, I 19%"}, {"frequency_cm-1": 368, "symmetry": "Eu (⊥ c)", "relative_intensity": 3, "raman_active": false, "kinetic_energy": "O 78%"}, {"frequency_cm-1": 375, "symmetry": "Au (∥ c)", "relative_intensity": 7, "raman_active": false, "kinetic_energy": "O 83%"}, {"frequency_cm-1": 409, "symmetry": "Eg", "relative_intensity": null, "raman_active": true, "kinetic_energy": "O 90%"}, {"frequency_cm-1": 420, "symmetry": "Ag", "relative_intensity": null, "raman_active": true, "kinetic_energy": "O 95%"}, {"frequency_cm-1": 425, "symmetry": "Eu (⊥ c)", "relative_intensity": 12, "raman_active": false, "kinetic_energy": "O 56%, Ti 30%"}, {"frequency_cm-1": 437, "symmetry": "Au (∥ c)", "relative_intensity": 8, "raman_active": false, "kinetic_energy": "O 61%, Ti 24%"}, {"frequency_cm-1": 619, "symmetry": "Eu (⊥ c)", "relative_intensity": 100, "raman_active": false, "kinetic_energy": "O 92%", "motion": "stretches I–O"}, {"frequency_cm-1": 641, "symmetry": "Eg", "relative_intensity": null, "raman_active": true, "kinetic_energy": "O 94%", "motion": "stretches I–O"}, {"frequency_cm-1": 650, "symmetry": "Au (∥ c)", "relative_intensity": 5, "raman_active": false, "kinetic_energy": "O 94%", "motion": "stretches I–O"}, {"frequency_cm-1": 724, "symmetry": "Ag", "relative_intensity": null, "raman_active": true, "kinetic_energy": "O 90%", "motion": "stretches I–O"}, {"frequency_cm-1": 725, "symmetry": "Au (∥ c)", "relative_intensity": 41, "raman_active": false, "kinetic_energy": "O 89%", "motion": "stretches I–O"}, {"frequency_cm-1": 749, "symmetry": "Eu (⊥ c)", "relative_intensity": 5, "raman_active": false, "kinetic_energy": "O 86%", "motion": "stretches I–O"}, {"frequency_cm-1": 751, "symmetry": "Eg", "relative_intensity": null, "raman_active": true, "kinetic_energy": "O 87%", "motion": "stretches I–O"}, {"frequency_cm-1": 760, "symmetry": "Ag", "relative_intensity": null, "raman_active": true, "kinetic_energy": "O 89%", "motion": "stretches I–O"}, {"frequency_cm-1": 787, "symmetry": "Eu (⊥ c)", "relative_intensity": 4, "raman_active": false, "kinetic_energy": "O 91%", "motion": "stretches I–O"}, {"frequency_cm-1": 804, "symmetry": "Au (∥ c)", "relative_intensity": 0, "raman_active": false, "kinetic_energy": "O 91%", "motion": "stretches I–O"}, {"frequency_cm-1": 816, "symmetry": "Eg", "relative_intensity": null, "raman_active": true, "kinetic_energy": "O 91%", "motion": "stretches I–O"}, {"frequency_cm-1": 842, "symmetry": "Ag", "relative_intensity": null, "raman_active": true, "kinetic_energy": "O 95%", "motion": "stretches I–O"}]}, "structure": {"cell": {"a": 11.468, "c": 11.441}, "sites": [["Tl", "6c", 0, 0, 0.3317], ["Ti", "3a", 0, 0, 0], ["I", "18f", 0.019, 0.4035, 0.7765], ["O", "18f", 0.0449, 0.5728, 0.361], ["O", "18f", 0.0571, 0.1542, 0.104], ["O", "18f", 0.0626, 0.5402, 0.1221]], "relaxed_in": "r²SCAN", "starting_structure": "a measured one from the Crystallography Open Database"}, "ground_state": {"method": "r²SCAN", "program": "dft", "energy_above_hull_meV_per_atom": 0, "magnetic_order": "none"}, "notes_on_the_results": {"notes": ["The Born charges, as means over directions and each element's atoms, are 1.89 for Tl, 7.04 for Ti, 4.47 for I and −2.09 for O. A line's dipole needn't follow from the mean Born charges, since their principal values run from 3.05 to 5.87 for I and from −5.24 to −0.98 for O."]}, "run_times": {"this_property": ["r²SCAN DFPT Γ-point phonons, permittivity and Born charges with their ground state (27 atoms, 54 k-points, further k-points of its own for the field's response): 2.7 min on 16 vCPUs (Intel Xeon)."]}}